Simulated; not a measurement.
{"formula": "Ba2Sn2Sb2P", "space_group": "C2/m", "property": "Bader charges", "method": {"name": "r²SCAN+rVV10, with Bader's analysis of the density", "program": "our DFT code", "known_error": "In our tests on over 100 crystals, our DFT code's and VASP's mean charges of an element differed by 0.01 e in the median, and by about 0.3 e at most, in perchlorates, where our DFT code's match a calculation with all the electrons."}, "notes": ["A Bader charge is not an oxidation state: in a salt it's usually smaller, and in an alloy it also counts how the atoms share the space.", "Our own script averages the atoms' charges, and gives any maximum of the density on a bond between two like atoms of a non-metal or metalloid to those atoms.", "Electrons between the atoms, as in an electride, count as an atom's unless the density has a maximum there.", "The values leave out spin–orbit coupling."], "structure": {"cell": {"a": 13.092, "b": 4.237, "c": 9.517, "beta": 119.26}, "sites": [["Ba", "4i", 0.4569, 0, 0.7184], ["Sn", "4i", 0.2255, 0, 0.1176], ["Sb", "4i", 0.1662, 0, 0.6465], ["P", "2a", 0, 0, 0]], "relaxed_in": "r²SCAN+rVV10", "starting_structure": "a calculated one from the Alexandria database"}, "values": {"mean_charges_e": {"Ba": 1.32, "Sn": 0.31, "Sb": -0.95, "P": -1.36}, "mean_basin_volumes_Å3": {"Ba": 28.8, "Sn": 27.8, "Sb": 42.7, "P": 31.8}}, "ground_state": {"method": "r²SCAN+rVV10", "program": "our DFT code", "energy_above_hull_meV_per_atom": 60, "magnetic_order": "none"}, "run_times": {"this_property": ["Our DFT code, r²SCAN+rVV10 single point with Bader charges (7 atoms, 432 k-points): 15 s on 16 vCPUs (AMD EPYC)."]}}